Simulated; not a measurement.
{"formula": "NaAg2ICl6", "space_group": "P1", "property": "orbital make-up of the electronic states", "method": {"name": "r²SCAN+rVV10, with Löwdin's projections of the states", "program": "our DFT code", "known_error": "In our tests on 61 crystals, our DFT code and VASP agreed within 0.05 eV on a centre and 1 point on a share nine times in ten, but another choice of orbitals often changes a share by 10 to 60% of itself, and typically moves a centre by 0.1 eV, or by 0.3 for an early metal's d and 0.7 for a metal's p."}, "notes": ["Our DFT code projects the states on free atoms' orbitals, made orthogonal by Löwdin's method, and our own script averages over energy, so counts and shares are approximate.", "A shell's centre is the mean energy of the middle 80% of its filled states, over all its element's atoms, and its marks are the means around their 10% and 90% points. Its count includes its share of the bonds, so a formally empty shell has one too.", "Energies are from the valence-band top, and states are counted down to −12 eV, or −17 for I 5p and Cl 3p. A shell may have gaps between its marks, so its centre is a mean and needn't be a level. Weight in a distant band can pull a mark far out, and the centre too.", "The shares of the highest filled and the lowest empty state are means over any states that are degenerate with them. Those within 0.3 eV can differ, since a flatter band nearby can outweigh that state.", "The rest of the states lies in shells that aren't named, such as most elements' outer s, or in no orbital, as between the atoms. Most metals' empty p shells aren't projected on, so their neighbours' counts and shares take in part of that weight.", "These states are calculated without spin–orbit coupling, which would split I 5p."], "caution": "The crystal's structure or ground state is in some doubt; see the notes after the results.", "structure": {"cell": {"a": 6.29, "b": 7.439, "c": 6.837, "alpha": 67.96, "beta": 92.81, "gamma": 65.66}, "sites": [["Na", "1a", 0, 0, 0], ["Ag", "1a", 0.2733, 0.4435, 0.9035], ["Ag", "1a", 0.8336, 0.4253, 0.3823], ["I", "1a", 0.5016, 1.005, 0.4967], ["Cl", "1a", 0.0786, 0.5897, 0.1676], ["Cl", "1a", 0.2974, 0.8124, 0.7395], ["Cl", "1a", 0.4576, 0.8485, 0.2372], ["Cl", "1a", 0.5479, 0.1923, 0.7232], ["Cl", "1a", 0.7124, 0.2094, 0.2316], ["Cl", "1a", 0.9235, 0.4054, 0.7549]], "relaxed_in": "r²SCAN+rVV10", "starting_structure": "a calculated one from the Alexandria database"}, "values": {"filled_shells": {"Ag 4d": {"electrons_per_atom": 9.9, "centre_eV": -2.14, "lower_mark_eV": -3.7, "upper_mark_eV": -0.7}, "I 5p": {"electrons_per_atom": 4.0, "centre_eV": null, "lower_mark_eV": null, "upper_mark_eV": -1.2}, "Cl 3p": {"electrons_per_atom": 5.5, "centre_eV": -2.83, "lower_mark_eV": -4.9, "upper_mark_eV": -0.9}}, "shares_within_0.3_eV_of_the_valence_band_top_percent": {"Cl 3p": 52, "Ag 4d": 42, "I 5p": 3, "the rest": 3}, "shares_within_0.3_eV_of_the_conduction_band_bottom_percent": {"I 5p": 44, "Cl 3p": 44, "Ag 4d": 4, "the rest": 7}, "shares_of_the_highest_filled_state_percent": {"Cl 3p": 55, "Ag 4d": 43, "the rest": 2}, "shares_of_the_lowest_empty_state_percent": {"I 5p": 46, "Cl 3p": 41, "Ag 4d": 2, "the rest": 11}}, "ground_state": {"method": "r²SCAN+rVV10", "program": "our DFT code", "energy_above_hull_meV_per_atom": 73, "magnetic_order": "none"}, "notes_on_the_results": {"notes": ["Part of I 5p lies far down, among the s bands, which pull its lower mark down to −9.0 eV, and can pull its centre too, which comes out at −4.41 eV, so neither is given as a value.", "The remaining notes are on the crystal's structure and ground state.", "The crystal's relaxation moved far from the starting structure.", "At its size, the gap in r²SCAN+rVV10 is typically 20 to 40% too narrow, by our tests, and can be under half the real one."]}, "run_times": {"this_property": ["Our DFT code, r²SCAN+rVV10 single point with density of states (10 atoms, 80 k-points, 810-point k-mesh for the density of states): 78 s on 16 vCPUs (Intel Xeon)."]}}